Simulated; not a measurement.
{"material": "amorphous SiO₂/largely crystalline HfO₂ with an oxide layer of 75% Li and 25% Ga", "family": "dipole layers between amorphous silica and largely crystalline hafnia", "design": {"dopant": "Li", "codopant": "Ga", "share": 25}, "added_cations_1e14_per_cm2": {"Ga": 1.81, "Li": 5.44}, "method": "Learned potentials made this structure. NEP89 quenched the two films, and PET-MAD relaxed them, and then, with every mass set to 25 u, melted the middle of the stack at 5000 K, held it at 3200 K for 4.5 ps, cooled it to 1400 K in 9 ps and then to 100 K, and relaxed it. r²SCAN at 500 eV (PAW, Γ point, dipole correction) then relaxed it for up to 12 steps, towards 0.12 eV/Å. Atoms tagged 0 stayed where the potentials put them, and those tagged 2 moved as one body. The undoped stacks' and crystalline oxides' values were calculated beforehand in the DFT code, with the same PAW files. A threshold shift is the vacuum step of a blank, which is the same stack with a layer of HfO₂, less this stack's.", "check_against_measurements": "This method missed its check: for six elements, differences between mean shifts were 0.32 V off, where 0.25 was allowed and predicting no change gives 0.44. That supports a large change's direction, and not its size. The other quantities are unchecked. No measured shift was compared for Ga. No measured shift was compared for Li.", "limits": "There is no silicon channel, gate metal or fixed charge, and the layer was put at the interface by hand. The potentials have no explicit long-range electrostatics. PET-MAD's energies favour large dipoles more than r²SCAN's do, so it probably exaggerates differences between layers. The slab's free faces can set its gap. The melt's height is fixed by an assumed volume for each oxide, which the added thickness mostly repeats.", "note": "This is one small glass. Its step scatters from glass to glass by 0.6 to 1.2 V, depending on the layer, so only the mean of many is a prediction. A state's shares are as the DFT code divides it among the atoms, and another division would give other shares.", "zero_of_the_shifts": "The blank only adds HfO₂ to HfO₂, which should shift nothing, yet its vacuum step lies 0.26 ± 0.05 V from that of the stack with no layer, for an unknown cause. So the zero of these shifts is unsure by about that much, and those from the blank were mostly more negative than the measured ones.", "threshold_shift_of_all_cells_V": {"mean": -0.715, "standard_error": 0.075, "cells": 126, "mean_from_the_stack_with_no_layer": -0.449}, "r2SCAN": {"vacuum_step_hafnia_less_silica_eV": 0.265, "slab_gap_eV": 2.898, "highest_filled_state_shares": {"O": 0.94, "Si": 0.0, "Hf": 0.05, "Li": 0.0, "Ga": 0.0}, "lowest_empty_state_shares": {"O": 0.55, "Si": 0.44, "Hf": 0.0, "Li": 0.01, "Ga": 0.0}, "threshold_shift_V": -1.873, "largest_force_left_eV_per_angstrom": 0.129, "dopants": {"Ga": {"effective_coordination_number": 3.83, "oxygen_bond_angstrom": 1.845, "share_of_its_oxygens_on_Si": 0.62, "share_of_its_oxygens_on_Hf": 0.5}, "Li": {"effective_coordination_number": 3.2, "oxygen_bond_angstrom": 1.977, "share_of_its_oxygens_on_Si": 0.81, "share_of_its_oxygens_on_Hf": 0.44}}, "Si_O_Si_bridges": 40, "oxygens_on_one_Si": 15, "O_O_bonds": 0}, "structure_from_the_learned_potentials": {"cell_angstrom": [10.5, 10.5, 27.0], "elements": "O O O Si O Si O Si O O O Si Si O Si O Si O O Si O O O Si Si O O O Si Si O Si O Si O Si O Si O Si O O Si O Si O O O O Si O O O O O O O O O O Si O Si O Si O O O O O Si O Hf Hf O Hf O O O O O O Hf O Hf Hf O Hf O Hf O O O O O Hf Hf Hf O O Hf O Hf O O O O Hf Hf O O O Hf O O O Hf O O Hf O O O Hf O O O O O O Hf O Hf O O O Hf O O Hf O O Hf O O O Li Li O Li Ga Ga Li O O Li O Li", "tags": "11101001101000111110100100000011100101010110010010110101001111001000111022211212212212111122111211121212112121212212112221222121211121221212122111111111111111", "positions_angstrom": [[2.586, 5.83, 9.75], [4.49, 1.526, 11.954], [4.375, 0.653, 9.611], [3.048, 6.274, 8.268], [5.649, 5.775, 9.592], [3.704, 4.766, 5.803], [3.866, 1.414, 7.313], [4.719, 0.262, 13.035], [9.168, 5.904, 12.725], [5.513, 8.206, 5.188], [6.237, 4.434, 11.822], [8.765, 9.824, 6.121], [5.03, 0.634, 8.13], [2.208, 0.648, 5.364], [0.005, 8.211, 10.622], [3.408, 9.908, 13.226], [5.673, 7.235, 8.84], [5.91, 9.552, 12.468], [8.579, 1.343, 9.579], [8.962, 6.721, 6.312], [3.989, 5.373, 13.249], [8.94, 5.704, 7.592], [10.147, 10.12, 5.276], [1.488, 6.377, 10.786], [7.987, 1.631, 8.107], [7.657, 6.452, 5.341], [0.04, 3.918, 8.749], [5.44, 9.821, 7.238], [5.764, 9.775, 5.631], [8.961, 4.293, 8.388], [6.175, 4.56, 14.375], [6.331, 8.197, 13.41], [0.757, 1.443, 8.996], [3.611, 1.467, 5.713], [2.461, 5.691, 5.2], [5.601, 5.311, 13.048], [8.666, 0.412, 7.31], [9.71, 2.382, 14.351], [1.766, 6.825, 7.446], [0.208, 0.05, 8.551], [6.324, 6.992, 7.385], [7.803, 4.272, 9.618], [4.071, 2.071, 10.459], [6.371, 1.542, 8.18], [6.106, 6.777, 5.78], [7.894, 8.113, 13.742], [8.414, 3.063, 7.458], [5.112, 5.533, 5.377], [10.299, 9.444, 9.591], [1.471, 6.856, 5.838], [6.208, 8.369, 9.794], [0.046, 6.701, 9.996], [4.819, 0.511, 5.036], [1.42, 5.449, 12.05], [8.879, 8.308, 6.717], [5.152, 3.191, 9.937], [3.632, 4.993, 7.423], [3.628, 3.132, 5.39], [1.562, 8.027, 11.224], [0.053, 3.126, 11.229], [9.258, 7.465, 13.14], [5.965, 6.867, 12.511], [1.202, 9.896, 5.783], [1.726, 8.403, 5.303], [6.24, 4.404, 10.2], [1.096, 9.805, 7.387], [4.09, 7.516, 8.466], [7.354, 10.024, 5.304], [8.541, 2.408, 13.276], [2.526, 2.7, 10.194], [0.875, 2.893, 9.853], [10.402, 6.494, 5.57], [4.139, 9.497, 21.53], [9.396, 9.492, 21.542], [5.286, 0.744, 21.964], [3.062, 9.442, 17.829], [1.709, 4.327, 18.3], [0.36, 2.492, 20.145], [2.39, 7.674, 14.85], [5.611, 5.996, 20.145], [5.282, 4.246, 21.959], [4.252, 4.069, 17.601], [4.135, 5.993, 21.529], [8.142, 2.492, 19.959], [5.83, 0.617, 16.414], [1.477, 0.744, 20.427], [6.986, 4.236, 18.263], [0.599, 7.827, 16.043], [1.86, 9.691, 16.235], [8.585, 6.085, 17.875], [0.362, 9.493, 20.147], [8.137, 5.995, 19.958], [1.776, 0.686, 18.329], [9.592, 7.775, 18.11], [4.302, 7.646, 18.141], [1.472, 7.742, 20.423], [5.938, 4.487, 16.447], [2.925, 2.517, 17.882], [7.056, 7.807, 18.356], [2.846, 0.748, 21.903], [0.481, 0.646, 16.429], [0.039, 7.738, 21.957], [3.131, 5.938, 17.784], [5.281, 7.744, 21.96], [9.362, 2.702, 15.973], [6.977, 0.8, 18.262], [8.1, 0.744, 21.92], [5.778, 7.801, 16.715], [4.136, 2.493, 21.532], [4.544, 6.087, 16.159], [2.885, 5.99, 19.94], [5.414, 8.083, 14.682], [1.473, 4.242, 20.425], [2.891, 9.504, 19.942], [5.442, 0.902, 14.362], [5.617, 9.496, 20.15], [8.225, 2.513, 17.791], [7.086, 9.497, 16.381], [2.842, 4.245, 21.898], [9.394, 2.489, 21.542], [0.357, 5.991, 20.142], [10.497, 7.834, 14.076], [8.097, 7.744, 21.915], [6.727, 4.244, 20.441], [0.039, 4.24, 21.96], [4.545, 9.483, 16.492], [2.889, 2.491, 19.941], [9.509, 0.852, 17.871], [2.843, 7.746, 21.892], [9.857, 9.413, 16.259], [8.502, 9.471, 17.836], [10.023, 6.052, 16.279], [9.391, 5.99, 21.541], [4.264, 1.122, 17.563], [8.096, 4.243, 21.915], [8.146, 9.501, 19.959], [0.414, 4.223, 16.468], [0.043, 0.741, 21.962], [1.809, 7.659, 17.978], [6.731, 0.745, 20.444], [1.589, 2.469, 16.395], [5.616, 2.494, 20.151], [6.726, 7.745, 20.442], [2.087, 5.384, 16.036], [9.528, 4.191, 17.993], [7.131, 6.131, 16.455], [8.84, 2.176, 11.348], [7.108, 9.663, 10.716], [9.394, 8.412, 11.746], [3.609, 9.077, 14.872], [10.417, 4.56, 12.56], [3.225, 6.102, 14.708], [6.791, 2.662, 13.989], [0.166, 3.755, 14.201], [0.073, 1.034, 14.494], [1.861, 8.709, 13.245], [6.697, 2.541, 16.27], [4.973, 8.185, 11.226]]}, "structure_after_r2SCAN": {"cell_angstrom": [10.5, 10.5, 27.0], "elements": "O O O Si O Si O Si O O O Si Si O Si O Si O O Si O O O Si Si O O O Si Si O Si O Si O Si O Si O Si O O Si O Si O O O O Si O O O O O O O O O O Si O Si O Si O O O O O Si O Hf Hf O Hf O O O O O O Hf O Hf Hf O Hf O Hf O O O O O Hf Hf Hf O O Hf O Hf O O O O Hf Hf O O O Hf O O O Hf O O Hf O O O Hf O O O O O O Hf O Hf O O O Hf O O Hf O O Hf O O O Li Li O Li Ga Ga Li O O Li O Li", "tags": "11101001101000111110100100000011100101010110010010110101001111001000111022211212212212111122111211121212112121212212112221222121211121221212122111111111111111", "positions_angstrom": [[2.556, 5.858, 9.745], [4.425, 1.634, 11.866], [4.349, 0.619, 9.604], [3.048, 6.274, 8.268], [5.667, 5.775, 9.534], [3.704, 4.766, 5.803], [3.866, 1.414, 7.313], [4.621, 0.339, 12.913], [9.008, 5.953, 12.577], [5.513, 8.206, 5.188], [6.132, 4.373, 11.73], [8.765, 9.824, 6.121], [5.03, 0.634, 8.13], [2.208, 0.648, 5.364], [-0.13, 8.19, 10.46], [3.28, 10.02, 13.024], [5.674, 7.247, 8.845], [5.749, 9.625, 12.268], [8.667, 1.332, 9.524], [8.962, 6.721, 6.312], [3.875, 5.402, 13.07], [8.94, 5.704, 7.592], [10.147, 10.12, 5.276], [1.419, 6.424, 10.727], [7.987, 1.631, 8.107], [7.657, 6.452, 5.341], [0.04, 3.918, 8.749], [5.44, 9.821, 7.238], [5.764, 9.775, 5.631], [8.961, 4.293, 8.388], [6.054, 4.596, 14.221], [6.117, 8.217, 13.156], [0.781, 1.421, 8.989], [3.611, 1.467, 5.713], [2.461, 5.691, 5.2], [5.484, 5.331, 12.894], [8.666, 0.412, 7.31], [9.632, 2.42, 14.156], [1.766, 6.825, 7.446], [0.112, 0.088, 8.5], [6.324, 6.992, 7.385], [7.792, 4.252, 9.596], [4.03, 2.13, 10.38], [6.371, 1.542, 8.18], [6.106, 6.777, 5.78], [7.696, 8.218, 13.497], [8.414, 3.063, 7.458], [5.112, 5.533, 5.377], [10.139, 9.406, 9.427], [1.471, 6.856, 5.838], [6.215, 8.454, 9.698], [-0.018, 6.667, 9.886], [4.819, 0.511, 5.036], [1.304, 5.541, 12.017], [8.879, 8.308, 6.717], [5.116, 3.196, 9.777], [3.632, 4.993, 7.423], [3.628, 3.132, 5.39], [1.411, 8.094, 11.096], [0.032, 3.142, 11.189], [9.063, 7.519, 12.974], [5.912, 6.828, 12.332], [1.202, 9.896, 5.783], [1.726, 8.403, 5.303], [6.212, 4.39, 10.128], [1.096, 9.805, 7.387], [4.09, 7.516, 8.466], [7.354, 10.024, 5.304], [8.437, 2.475, 13.113], [2.508, 2.746, 10.115], [0.853, 2.883, 9.825], [10.402, 6.494, 5.57], [4.019, 9.602, 21.289], [9.276, 9.597, 21.301], [5.166, 0.849, 21.723], [2.928, 9.558, 17.587], [1.577, 4.425, 18.065], [0.24, 2.597, 19.904], [2.214, 7.741, 14.639], [5.492, 6.101, 19.904], [5.162, 4.352, 21.718], [4.126, 4.155, 17.384], [4.015, 6.098, 21.288], [8.022, 2.597, 19.718], [5.7, 0.706, 16.24], [1.357, 0.849, 20.186], [6.874, 4.352, 18.036], [0.408, 7.962, 15.862], [1.702, 9.785, 16.017], [8.457, 6.177, 17.624], [0.243, 9.599, 19.906], [8.017, 6.101, 19.717], [1.634, 0.793, 18.085], [9.483, 7.885, 17.786], [4.172, 7.751, 17.909], [1.352, 7.848, 20.182], [5.806, 4.576, 16.261], [2.804, 2.62, 17.656], [6.943, 7.908, 18.11], [2.726, 0.854, 21.661], [0.338, 0.77, 16.235], [-0.081, 7.843, 21.716], [2.99, 6.047, 17.55], [5.162, 7.849, 21.719], [9.291, 2.67, 15.781], [6.851, 0.878, 18.033], [7.98, 0.849, 21.679], [5.638, 7.895, 16.482], [4.016, 2.598, 21.291], [4.415, 6.178, 15.945], [2.765, 6.095, 19.699], [5.211, 8.132, 14.435], [1.353, 4.347, 20.184], [2.771, 9.61, 19.701], [5.356, 0.984, 14.204], [5.497, 9.602, 19.909], [8.113, 2.601, 17.573], [6.937, 9.586, 16.142], [2.722, 4.35, 21.657], [9.274, 2.595, 21.3], [0.237, 6.096, 19.9], [10.3, 7.97, 13.861], [7.977, 7.85, 21.674], [6.607, 4.35, 20.2], [-0.081, 4.346, 21.718], [4.405, 9.58, 16.249], [2.769, 2.597, 19.7], [9.381, 0.941, 17.704], [2.723, 7.851, 21.651], [9.685, 9.571, 16.003], [8.354, 9.58, 17.598], [9.906, 6.134, 16.035], [9.271, 6.095, 21.3], [4.12, 1.188, 17.377], [7.976, 4.348, 21.674], [8.026, 9.607, 19.718], [0.311, 4.311, 16.238], [-0.077, 0.846, 21.721], [1.671, 7.747, 17.73], [6.611, 0.85, 20.203], [1.487, 2.563, 16.164], [5.496, 2.599, 19.91], [6.606, 7.85, 20.201], [1.991, 5.415, 15.801], [9.391, 4.279, 17.736], [7.002, 6.232, 16.217], [8.815, 2.17, 11.277], [7.422, 9.273, 10.808], [9.172, 8.388, 11.501], [3.465, 9.118, 14.66], [10.284, 4.639, 12.441], [3.09, 6.19, 14.489], [6.701, 2.742, 13.86], [0.042, 3.828, 14.051], [0.036, 1.102, 14.238], [1.681, 8.834, 13.106], [6.584, 2.63, 16.071], [4.729, 9.274, 10.596]]}, "run_times": ["melt and quench of 2 cells with the learned potential PET-MAD, 64 runs (158 atoms): 2,067 to 6,569 s each on 4 vCPUs (AMD EPYC, Intel Xeon).", "r²SCAN relaxation, 126 runs (158 atoms): 96 to 869 s each on 16 vCPUs (AMD EPYC, Intel Xeon).", "HSE06 single point, 4 runs (158 atoms): 362 to 880 s each on 16 vCPUs (AMD EPYC, Intel Xeon)."]}